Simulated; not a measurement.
{"property": "hyperfine couplings of a paramagnetic defect, as ESR and ENDOR would see them", "host": "SiGe, ordered as zinc blende (the real alloy is random)", "formula": "SiGe", "defect": "Ga on a site of Si next to Ga on a site of Si", "symbol": "Ga_Si–Ga_Si", "charge": -1, "spin_S": "1/2", "method": "Every coupling is calculated by DFT, and not measured, in the plane-wave PAW program VASP 6.6.1 (a patched build), with the tensors as in Szász, Hornos, Marsman and Gali (Phys. Rev. B 88, 075202). Each is under its method's name: the screened hybrid HSE06; DD-PBE0, an unscreened hybrid with a share of 1/ε∞ = 0.081 of exact exchange (with ε∞ from HSE06 in our DFT code); the meta-GGA r²SCAN; or the GGA PBEsol. With less exact exchange a trapped carrier tends to spread further. The cell has 216 sites, on r²SCAN's lattice from our DFT code, with the Γ point alone, a cutoff of 280 eV and the PAW files Ga_GW, Ge_GW and Si_GW. The starting structure and the spin came from an earlier search over sites, shapes and spins, in r²SCAN and HSE06 in our DFT code. HSE06 relaxed it at that spin, aiming at forces under 0.05 eV/Å. Each method was then made self-consistent at that one structure and spin, from HSE06's orbitals. To show the one k-point's error, which is probably smaller in the hybrids, PBEsol was also run on a 2×2×2 Monkhorst–Pack mesh. It leaves out the frozen core's polarisation at Ga, Ge and Si. No quadrupole coupling is given for Ga and Ge, as the field gradient there depends too much on the PAW file or on spin–orbit coupling. The calculation is scalar-relativistic, with no spin–orbit coupling, and so has no g shift and no orbital term. It has no vibrations either. Nuclear spins, moments and abundances are from EasySpin's table, after Stone (IAEA INDC(NDS)-0658 and 0650).", "lab_check": "For nuclei other than transition-metal guests' own, the method passed its check against 73 measured couplings of 45 centres: HSE06's median error in a coupling's size was 7%, with 65 within 30%. DD-PBE0's was 7%, r²SCAN's 10% and PBEsol's 19%. HSE06's median error in 16 measured quadrupole couplings' sizes was 8%, and 58 of 71 centres had the point group of their source's model. Signs weren't checked, and many of the measured values were read from abstracts or from others' tables. Another 8 measured centres have no finished calculation.", "known_error": "In tests in HSE06 on a few centres, the largest coupling of the atom with the most spin changed by up to 7% in a cell twice as large (5 centres, in SiC, AlN, Si₃N₄ and HfO₂), by up to 3% with a higher cutoff and finer grids (9 centres), and by under 1% when relaxed further (10). In the first two of those tests, weaker couplings changed by up to 11% and 6%. All of those were at the Γ point. For five more centres in smaller cells of InGaZnO₄, In₂O₃ and ZnO, three of them at a mean-value point, the higher cutoff and finer grids changed none by over 4%. In narrower gaps the spin reaches further, and the errors are larger: for Se⁺ in Si, in PBEsol, 512 sites on a mesh changed the nearest Si's coupling by about 20%, and a weaker one by over a factor of two. Each PAW file was tested on a few small radicals or free ions, against all-electron X2C in PySCF in the same functional, with the coupling's operator by our own code. Each isotope below has VASP's error in a for the worst test with s-like spin, and for the worst with pure p or d spin, whose a comes from polarisation alone, where there was such a test. Those errors are percentages of the all-electron HSE06 value, and a positive one lies on the side away from zero. With p or d spin, much of r²SCAN's and PBEsol's difference from HSE06 in a is this error in the core's treatment, so b and the atoms' spins compare the functionals more fairly. The field gradients weren't tested in that way. Quadrupole couplings of B, Zn, Ga, Ge and In may be somewhat off. Searching 61 defects again, with three times the random moves, found a lower state at 7 of their 183 stable charges (4%).", "definitions": "Couplings are for H = S·A·I, with the state's whole spin S, and include the sign of the isotope's magnetic moment. The isotropic part a is the contact term. The axial part b is half of the dipolar principal value of largest size, so an axial tensor has a + 2b along its axis and a − b across it. At g = 2, 28.0 MHz splits a line by 1 mT. Vzz is the electric field gradient's principal value of largest size, and η is |Vxx − Vyy|/|Vzz|. In the methods other than HSE06, b and Vzz are from the principal values whose axes lie nearest to HSE06's. An atom's spin is the net spin, in electrons, of all the space that is nearer to it than to any other atom, so a vacancy's is shared among its neighbours. The parts by angular momentum are those within its PAW sphere, which misses much of a diffuse orbital and can take in some of a neighbour's. Places are in Å from the defect's middle. They and the axes are in the Cartesian frame of the primitive cell below. A small v is a vacancy.", "notes": ["In HSE06 26% of the net spin lies on the half of the cell's atoms that are furthest from the defect and from its main spins, so the cell is too small for this state, and its couplings would be quite different in a real crystal.", "In PBEsol on the mesh a level is partly filled, or a filled one lies above an empty one, so there the state isn't a gapped ground state at this spin."], "structure_in_HSE06": {"in_words": "One Ga lies on a 4-fold site of Si, with 4 Ge at 2.42 to 2.45 Å. One Ga lies on a 4-fold site of Si, with 4 Ge at 2.42 to 2.45 Å. Those two atoms are 3.87 Å apart.", "atoms_as_element_x_y_z_spin": ["Ga 1.37 0.00 -1.37 0.05", "Ga -1.37 0.00 1.37 0.05", "Ge 2.78 -1.38 0.03 0.00", "Ge 0.03 -1.38 2.78 0.00", "Ge -0.03 -1.38 -2.78 0.00", "Ge -2.78 -1.38 -0.03 0.00", "Ge 0.00 1.49 0.00 0.11", "Ge -2.77 1.44 2.77 0.06", "Ge 2.77 1.44 -2.77 0.06"]}, "spin_on_all_atoms_by_element": {"HSE06": {"Ga": 0.11, "Ge": 0.56, "Si": 0.34}, "DD-PBE0": {"Ga": 0.09, "Ge": 0.54, "Si": 0.38}, "r²SCAN": {"Ga": 0.08, "Ge": 0.56, "Si": 0.36}, "PBEsol": {"Ga": 0.07, "Ge": 0.53, "Si": 0.4}, "PBEsol on the mesh": {"Ga": 0.08, "Ge": 0.53, "Si": 0.4}}, "isotopes": {"⁶⁹Ga": {"I": "3/2", "γ/2π_MHz/T": 10.248, "Q_barn": 0.171, "natural_abundance_percent": 60.108, "tests_on_radicals": {"with s-like spin": {"all_electron_a_in_HSE06_MHz": 1783, "VASP's_error_percent": {"HSE06": 1, "r²SCAN": -4, "PBEsol": 1}}, "with pure p spin": {"all_electron_a_in_HSE06_MHz": -310, "VASP's_error_percent": {"HSE06": 6, "r²SCAN": 39, "PBEsol": 2}}, "VASP's_error_in_b_in_HSE06_percent": 3}}, "⁷³Ge": {"I": "9/2", "γ/2π_MHz/T": -1.49, "Q_barn": -0.19, "natural_abundance_percent": 7.73, "tests_on_radicals": {"with s-like spin": {"all_electron_a_in_HSE06_MHz": -209, "VASP's_error_percent": {"HSE06": 1, "r²SCAN": -2, "PBEsol": 1}}, "with pure p spin": {"all_electron_a_in_HSE06_MHz": -60.2, "VASP's_error_percent": {"HSE06": -3, "r²SCAN": -14, "PBEsol": 0}}, "VASP's_error_in_b_in_HSE06_percent": 1}}, "²⁹Si": {"I": "1/2", "γ/2π_MHz/T": -8.465, "natural_abundance_percent": 4.6832, "tests_on_radicals": {"with s-like spin": {"all_electron_a_in_HSE06_MHz": -416, "VASP's_error_percent": {"HSE06": 1, "r²SCAN": -5, "PBEsol": 2}}, "with pure p spin": {"all_electron_a_in_HSE06_MHz": -145, "VASP's_error_percent": {"HSE06": 3, "r²SCAN": -15, "PBEsol": 8}}, "VASP's_error_in_b_in_HSE06_percent": -1}}}, "about_the_shells": "No symmetry was imposed on the runs. The approximate point group has those of the crystal's operations that keep the nearby atoms within 0.07 Å (0.2 Å in a flexible network, if its bonds match), and the main spins and their couplings within 15%, in HSE06 or on a mesh if one was run. Spins and tensors are averaged over it, since the supercell and its k-point often have less symmetry than the defect. Where they split like nuclei by more than that, the group found is too low. A shell is the nuclei of one element that lie about as far from the defect's middle and whose principal values match within about 5% of the largest, by symmetry or by chance. Its values are their mean, and its place, neighbours and axis are those of one of them. Only the defect's own atoms, those with the most spin and the most strongly coupled are given, and none that lies nearly as close to the defect's image in the next cell. The values are for one frozen structure, whose spin can be gathered on fewer atoms than ESR finds. A real centre that hops or tunnels between like distortions shows their average, and one on another of the host's sites may differ.", "approximate_point_group": "C2v", "shells": [{"nucleus": "⁶⁹Ga", "count": 2, "role": "the defect's own", "place_Å": "1.37 0.00 -1.37", "from_the_nearest_atom_with_the_most_spin_Å": 2.44, "neighbours": "4 Ge at 2.42 to 2.45 Å", "spin_on_each_atom": {"HSE06": 0.053, "DD-PBE0": 0.042, "r²SCAN": 0.042, "PBEsol": 0.035, "PBEsol on the mesh": 0.038}, "spin_in_its_sphere_in_HSE06": {"s": -0.001, "p": 0.049, "d": 0.008}, "isotropic_a_MHz": {"HSE06": -24.6, "DD-PBE0": -12.9, "PBEsol": -2.32, "PBEsol on the mesh": -2.15}, "axial_b_MHz": {"HSE06": 20.3, "DD-PBE0": 15.8, "r²SCAN": 16.1, "PBEsol": 12.7, "PBEsol on the mesh": 11.0}, "principal_values_in_HSE06_MHz": [-45.4, -44.3, 15.9], "axis_of_b_in_HSE06": "0.69 -0.19 -0.69"}, {"nucleus": "⁷³Ge", "count": 2, "place_Å": "-2.77 1.44 2.77", "from_the_nearest_atom_with_the_most_spin_Å": 3.92, "neighbours": "3 Si at 2.39 to 2.40 Å and 1 Ga at 2.45 Å", "spin_on_each_atom": {"HSE06": 0.057, "DD-PBE0": 0.046, "r²SCAN": 0.046, "PBEsol": 0.039, "PBEsol on the mesh": 0.039}, "spin_in_its_sphere_in_HSE06": {"s": 0.003, "p": 0.034, "d": 0.001}, "isotropic_a_MHz": {"HSE06": -8.17, "DD-PBE0": -6.36, "r²SCAN": -7.39, "PBEsol": -6.02, "PBEsol on the mesh": -5.39}, "axial_b_MHz": {"HSE06": -3.68, "DD-PBE0": -2.94, "r²SCAN": -3.01, "PBEsol": -2.45, "PBEsol on the mesh": -2.25}, "principal_values_in_HSE06_MHz": [-15.5, -4.62, -4.34], "axis_of_b_in_HSE06": "0.65 -0.39 -0.65"}, {"nucleus": "⁷³Ge", "count": 1, "role": "the one with the most spin in HSE06", "place_Å": "0.00 1.49 0.00", "neighbours": "2 Si at 2.37 Å and 2 Ga at 2.44 Å", "spin_on_each_atom": {"HSE06": 0.112, "DD-PBE0": 0.086, "r²SCAN": 0.086, "PBEsol": 0.069, "PBEsol on the mesh": 0.068}, "spin_in_its_sphere_in_HSE06": {"s": 0.001, "p": 0.07, "d": 0.002}, "isotropic_a_MHz": {"HSE06": 2.56, "DD-PBE0": 2.08, "r²SCAN": 1.31, "PBEsol": 0.31, "PBEsol on the mesh": 0.07}, "axial_b_MHz": {"HSE06": -7.35, "DD-PBE0": -5.58, "r²SCAN": -5.77, "PBEsol": -4.44, "PBEsol on the mesh": -3.8}, "principal_values_in_HSE06_MHz": [-12.1, 10.1, 9.75], "axis_of_b_in_HSE06": "0.71 0.00 -0.71"}, {"nucleus": "²⁹Si", "count": 2, "place_Å": "4.15 0.04 -4.15", "from_the_nearest_atom_with_the_most_spin_Å": 6.05, "neighbours": "4 Ge at 2.40 Å", "spin_on_each_atom": {"HSE06": 0.025, "DD-PBE0": 0.022, "r²SCAN": 0.021, "PBEsol": 0.019, "PBEsol on the mesh": 0.018}, "spin_in_its_sphere_in_HSE06": {"s": 0.001, "p": 0.01, "d": 0.001}, "isotropic_a_MHz": {"HSE06": -4.16, "DD-PBE0": -3.87, "r²SCAN": -7.02, "PBEsol": -4.62, "PBEsol on the mesh": -4.6}, "axial_b_MHz": {"HSE06": -3.59, "DD-PBE0": -3.09, "r²SCAN": -3.06, "PBEsol": -2.68, "PBEsol on the mesh": -2.08}, "principal_values_in_HSE06_MHz": [-11.4, -0.78, -0.36], "axis_of_b_in_HSE06": "0.67 -0.30 -0.67"}, {"nucleus": "²⁹Si", "count": 2, "place_Å": "1.39 2.82 1.39", "from_the_nearest_atom_with_the_most_spin_Å": 2.37, "neighbours": "4 Ge at 2.37 to 2.41 Å", "spin_on_each_atom": {"HSE06": 0.006, "DD-PBE0": 0.007, "r²SCAN": 0.005, "PBEsol": 0.007, "PBEsol on the mesh": 0.009}, "spin_in_its_sphere_in_HSE06": {"s": -0.001, "p": 0.001, "d": 0.002}, "isotropic_a_MHz": {"HSE06": 6.21, "DD-PBE0": 4.07, "r²SCAN": 2.93, "PBEsol": 2.38, "PBEsol on the mesh": 1.86}, "axial_b_MHz": {"HSE06": -1.05, "DD-PBE0": -1.0, "r²SCAN": -0.96, "PBEsol": -0.93, "PBEsol on the mesh": -0.5}, "principal_values_in_HSE06_MHz": [7.57, 6.96, 4.11], "axis_of_b_in_HSE06": "0.71 0.00 -0.71"}, {"nucleus": "²⁹Si", "count": 4, "place_Å": "-4.16 -2.76 1.36", "from_the_nearest_atom_with_the_most_spin_Å": 6.1, "neighbours": "4 Ge at 2.39 to 2.41 Å", "spin_on_each_atom": {"HSE06": 0.009, "DD-PBE0": 0.009, "r²SCAN": 0.009, "PBEsol": 0.009, "PBEsol on the mesh": 0.009}, "spin_in_its_sphere_in_HSE06": {"p": 0.005}, "isotropic_a_MHz": {"HSE06": -1.12, "DD-PBE0": -0.96, "r²SCAN": -2.56, "PBEsol": -1.33, "PBEsol on the mesh": -1.62}, "axial_b_MHz": {"HSE06": -1.59, "DD-PBE0": -1.49, "r²SCAN": -1.5, "PBEsol": -1.37, "PBEsol on the mesh": -1.12}, "principal_values_in_HSE06_MHz": [-4.31, 0.51, 0.43], "axis_of_b_in_HSE06": "0.67 0.37 -0.64"}, {"nucleus": "²⁹Si", "count": 2, "place_Å": "6.93 0.02 -6.93", "from_the_nearest_atom_with_the_most_spin_Å": 9.92, "neighbours": "4 Ge at 2.40 Å", "spin_on_each_atom": {"HSE06": 0.012, "DD-PBE0": 0.011, "r²SCAN": 0.011, "PBEsol": 0.011, "PBEsol on the mesh": 0.009}, "spin_in_its_sphere_in_HSE06": {"p": 0.005, "d": 0.001}, "isotropic_a_MHz": {"HSE06": -0.49, "DD-PBE0": -0.57, "r²SCAN": -2.7, "PBEsol": -1.18, "PBEsol on the mesh": -1.67}, "axial_b_MHz": {"HSE06": -1.89, "DD-PBE0": -1.77, "r²SCAN": -1.77, "PBEsol": -1.63, "PBEsol on the mesh": -1.06}, "principal_values_in_HSE06_MHz": [-4.27, 1.46, 1.34], "axis_of_b_in_HSE06": "0.70 -0.14 -0.70"}, {"nucleus": "²⁹Si", "count": 4, "place_Å": "1.39 2.80 -4.16", "from_the_nearest_atom_with_the_most_spin_Å": 4.58, "neighbours": "4 Ge at 2.39 to 2.41 Å", "spin_on_each_atom": {"HSE06": 0.004, "DD-PBE0": 0.005, "r²SCAN": 0.004, "PBEsol": 0.005, "PBEsol on the mesh": 0.006}, "spin_in_its_sphere_in_HSE06": {"p": 0.001, "d": 0.001}, "isotropic_a_MHz": {"HSE06": 3.2, "DD-PBE0": 2.07, "r²SCAN": 1.57, "PBEsol": 1.08, "PBEsol on the mesh": 1.03}, "axial_b_MHz": {"HSE06": -0.86, "DD-PBE0": -0.86, "r²SCAN": -0.85, "PBEsol": -0.83, "PBEsol on the mesh": -0.61}, "principal_values_in_HSE06_MHz": [4.25, 3.87, 1.48], "axis_of_b_in_HSE06": "-0.52 -0.29 0.80"}], "agreement_between_methods": {"about": "Each is against HSE06. The overlap is 1 − Σ|s − s′|/Σ(|s| + |s′|) over all atoms, and is 1 where their spins are the same. The counts and the mean are over the shells above that have a principal value of 5 MHz or more in HSE06, and the mean is of the changes' sizes, in the principal value whose axis lies nearest to that of HSE06's largest.", "DD-PBE0": {"overlap_of_the_atoms'_spins": 0.91, "shells_with_the_same_sign_of_a": "5 of 5", "same_strongest_shell": true, "mean_change_in_the_largest_principal_value_percent": 25}, "r²SCAN": {"overlap_of_the_atoms'_spins": 0.92, "shells_with_the_same_sign_of_a": "5 of 5", "same_strongest_shell": true, "mean_change_in_the_largest_principal_value_percent": 23}, "PBEsol": {"overlap_of_the_atoms'_spins": 0.85, "shells_with_the_same_sign_of_a": "5 of 5", "same_strongest_shell": true, "mean_change_in_the_largest_principal_value_percent": 39}}, "host_crystal": {"space_group": "F-43m", "primitive_cell_Å": ["2.7734 -2.7734 0.0000", "-2.7734 0.0000 -2.7734", "2.7734 2.7734 0.0000"], "supercell_matrix": [[3, 6, 3], [3, 0, 3], [3, 0, -3]], "nearest_image_Å": 16.6}, "run_times": ["a rough start in PBEsol or PBEsol+U, an HSE06 relaxation, and the couplings in HSE06 and then in the three other methods, and in PBEsol on a mesh, in VASP (216 atoms): 5,581 s on 32 vCPUs (AMD EPYC)."]}